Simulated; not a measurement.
{"formula": "Cs2SrCuCl6", "space_group": "I4/mmm", "property": "relaxed structure and formation energy", "method": {"name": "r²SCAN+rVV10", "program": "dft"}, "notes": ["The hull is built from a list of measured and predicted phases of these elements, in the same method. Most of those were relaxed by a learned potential and then loosely by DFT, which in a few left the potential's cell as it was.", "In our tests the cohesive energies of 22 transition metals missed by 0.4 eV per atom on average, and a compound carries its elements' errors in proportion.", "A label such as Cl1 counts that element's sites, in the structure's order.", "The formation energy is relative to bcc Cs, fcc Sr (ferromagnetic in r²SCAN+rVV10, unlike the real metal; the moments lower that metal by about 8 meV per Sr atom), fcc Cu and Cl₂ molecules.", "Our list of phases has no other structure of this formula, so none was compared.", "Its gap is called direct or indirect in the zone of the magnetic cell, which is twice as large as the crystal's primitive cell and folds its bands.", "Without a U, the gap in r²SCAN+rVV10 of a compound with moments on an open d shell can be several times too narrow.", "r²SCAN+rVV10 can choose the wrong magnetic order, or give one to a crystal that really has none."], "structure": {"cell": {"a": 7.265, "c": 11.103}, "sites": [["Cs", "4d", 0, 0.5, 0.25], ["Sr", "2a", 0, 0, 0], ["Cu", "2b", 0, 0, 0.5], ["Cl", "4e", 0, 0, 0.2516], ["Cl", "8h", 0.2755, 0.2755, 0]], "relaxed_in": "r²SCAN+rVV10", "before_relaxation": {"source": "a calculated one from the Alexandria database", "space_group": "I4/mmm", "cell": {"a": 7.349, "c": 11.844}, "sites": [["Cs", "4d", 0, 0.5, 0.25], ["Sr", "2a", 0, 0, 0], ["Cu", "2b", 0, 0, 0.5], ["Cl", "4e", 0, 0, 0.2382], ["Cl", "8h", 0.2781, 0.2781, 0]]}}, "values": {"formation_energy_eV_per_atom": -2.058, "energy_above_hull_meV_per_atom": 40, "cohesive_energy_eV_per_atom": 3.61, "band_gap_eV": 0.98, "gap_is_direct": false, "least_direct_gap_eV": 1.0, "density_g_per_cm3": 3.57, "volume_Å3_per_atom": 29.3, "magnetic_order": "antiferromagnetic", "kind_of_order_is_decided_in_this_method": true, "net_moment_μB_per_formula_unit": 0.0, "dimensions_of_bonding": 3, "is_polar": false, "nearest_neighbours_Å": {"Cu–Cl": 2.31, "Sr–Cl": 2.79, "Cs–Cl": 3.63}, "neighbours": {"Cs": "12 Cl (4 at 3.63 and 8 at 3.79 Å) [CsCl₁₂ cuboctahedron]", "Sr": "6 Cl (2 at 2.79 and 4 at 2.83 Å) [SrCl₆ octahedron]", "Cu": "6 Cl (4 at 2.31 and 2 at 2.76 Å) [CuCl₆ octahedron, uneven bonds]", "Cl1": "1 Cu at 2.76 Å, 1 Sr at 2.79 Å and 4 Cs at 3.63 Å", "Cl2": "1 Cu at 2.31 Å, 1 Sr at 2.83 Å and 4 Cs at 3.79 Å"}, "lowest_mixture_of_other_formulas": [{"formula": "CsSr2Cl5", "space_group": "P2_1/c", "share_of_atoms": 0.4, "formation_energy_eV_per_atom": -2.806, "structure_is_by_analogy": true}, {"formula": "Cs2CuCl4", "space_group": "Cmce", "share_of_atoms": 0.35, "formation_energy_eV_per_atom": -1.732, "structure_is_by_analogy": true}, {"formula": "CsCuCl3", "space_group": "P6_122", "share_of_atoms": 0.25, "formation_energy_eV_per_atom": -1.479, "structure_is_from": "the Materials Project"}], "energy_above_that_mixture_meV_per_atom": 40}, "notes_on_the_results": {"notes": ["DFT reaches this structure both by itself and after a learned potential has taken the relaxation's first steps. No distortion of lower symmetry was looked for, except any that an order of spins or orbitals brings, so the crystal may be unstable against one.", "Through its 6 Cl, Sr shares corners with 6 Cu. Through its 6 Cl, Cu shares corners with 6 Sr. That count leaves out Cs.", "The Cs₂CuCl₄ in the mixture lies 13 meV per atom below a measured form, which is in space group Pnma (COD 4124510)."], "on_the_method": {"known_error": "On compounds with a large volume per atom in our tests, it missed measured formation enthalpies by 0.06 eV per atom and volumes by 1.7% on average. Its competing phases and elements may have used any of our builds. Put on one zero, their energies agreed within 0.13 meV per atom in nine of ten, but about one magnetic run in fifty ended in another state."}}, "run_times": {"relaxation_and_ground_state": ["The learned potential PET-MAD, first guess at the structure, which DFT may not use (10 atoms): 16 s on 4 vCPUs (AMD EPYC).", "r²SCAN+rVV10 single point, 8 runs (10 atoms): from 13 s (3×3×3 k-mesh, spin-polarised) to 30 s (128 k-points, spin-polarised) on 4 vCPUs (Intel Xeon), summing to 2.5 min.", "r²SCAN+rVV10 single point, 4 runs (20 atoms, spin-polarised): from 11 s (32 k-points, light settings) to 20 s (64 k-points) on 16 vCPUs (Intel Xeon), summing to 56 s.", "r²SCAN+rVV10 relaxation, 2 runs (10 atoms, spin-polarised): 13 s (75 k-points, 5 steps) and 13 s (32 k-points, 2 steps) on 16 vCPUs (Intel Xeon).", "r²SCAN+rVV10 relaxation (10 atoms, 3×3×3 k-mesh, spin-polarised, 5 steps): 20 s on 4 vCPUs (Intel Xeon).", "r²SCAN+rVV10 single point with band energies, 2 runs (20 atoms, 64 k-points, spin-polarised): 59 s (bands at 48 k-points) and 75 s (bands at 80 k-points) on 16 vCPUs (Intel Xeon).", "Together these used 70 vCPU-minutes."]}}